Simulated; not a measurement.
{"formula": "MnAs", "space_group": "P6_3/mmc", "property": "Raman spectrum", "method": {"name": "harmonic modes at Γ, from force constants by displacements in r²SCAN", "program": "The DFT code, with our own scripts for the modes and their symmetries", "known_error": "In our tests on 8 metals, half of 23 measured Raman lines were met within 2.1%, but three were 13 to 15% off."}, "notes": ["The lines' areas aren't calculated.", "The magnetic order has less symmetry than the atoms, and the modes are averaged over its domains, so any splitting that it causes is left out.", "Scattering by magnons is left out.", "The k-points can move a metal's low modes far: in our tests a denser mesh raised one by half in one metal, and made a large imaginary one real in another.", "The remaining notes are on the crystal's structure and ground state.", "r²SCAN can give a metal moments that are too large, or that the real one lacks, and can choose the wrong order.", "r²SCAN's large moments on Mn made several metals' volumes over 5% too large in our tests."], "caution": "Some of these results are doubtful; see the notes after them.", "values": {"lines_allowed_by_symmetry": 1, "strongest_line_cm-1": 155, "strongest_line_percent_of_area": null, "strongest_line_efficiency_1e-9_per_cm_per_sr": null, "total_efficiency_1e-9_per_cm_per_sr": null, "lines": [{"frequency_cm-1": 155, "symmetry": "E2g", "kinetic_energy_and_motion": "As 100%"}], "optical_modes_by_where_symmetry_allows_them": {"Raman": "E2g", "infrared": "A2u + E1u", "neither Raman nor infrared": "B1g + B2u + E2u"}}, "structure": {"cell": {"a": 3.747, "c": 5.705}, "sites": [["Mn", "2a", 0, 0, 0], ["As", "2c", "1/3", "2/3", 0.25]], "relaxed_in": "r²SCAN", "starting_structure": "a calculated one from the Materials Project"}, "ground_state": {"method": "r²SCAN", "program": "dft", "energy_above_hull_meV_per_atom": 0, "magnetic_order": "ferromagnetic"}, "notes_on_the_results": {"notes": ["In r²SCAN the crystal has no gap, so any laser would be in resonance.", "A separate calculation of its harmonic spectrum, by frozen waves, found no imaginary mode at its own wavevectors.", "The remaining notes are on the crystal's structure and ground state.", "The crystal's relaxation began in space group Pnma with 8 atoms in the primitive cell, and ended within 0.03 Å of the higher symmetry of space group P6_3/mmc."]}, "run_times": {"this_property": ["r²SCAN finite-difference Γ-point phonons with their ground state (4 atoms, 3,000 k-points, spin-polarised): 5.5 min on 16 vCPUs (AMD EPYC)."]}}